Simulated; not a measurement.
{"formula": "ZrTiSi", "space_group": "P4/nmm", "property": "orbital make-up of the electronic states", "method": {"name": "r²SCAN, with Löwdin's projections of the states", "program": "our DFT code", "known_error": "In our tests on 61 crystals, our DFT code and VASP agreed within 0.05 eV on a centre and 1 point on a share nine times in ten, but another choice of orbitals often changes a share by 10 to 60% of itself, and typically moves a centre by 0.1 eV, or by 0.3 for an early metal's d and 0.7 for a metal's p."}, "notes": ["Our DFT code projects the states on free atoms' orbitals, made orthogonal by Löwdin's method, and our own script averages over energy, so counts and shares are approximate.", "A shell's centre is the mean energy of the middle 80% of its filled states, over all its element's atoms, and its marks are the means around their 10% and 90% points. Its count includes its share of the bonds, so a formally empty shell has one too.", "Energies are from the Fermi level, and states are counted down to −17 eV. A shell may have gaps between its marks, so its centre is a mean and needn't be a level. Weight in a distant band can pull a mark far out, and the centre too.", "Densities of states are of both spins, and are converged to about 5%, except beside narrow peaks and in dips. Those at the Fermi level are averaged over about 0.1 eV, so beside a steep edge they take in its tail.", "The rest of the states lies in shells that aren't named, such as most elements' outer s, or in no orbital, as between the atoms. Most metals' empty p shells aren't projected on, so their neighbours' counts and shares take in part of that weight.", "The remaining notes are on the crystal's structure and ground state.", "r²SCAN can give a metal moments that are too large, or that the real one lacks, and can choose the wrong order."], "caution": "The crystal's structure or ground state is in some doubt; see the notes after the results.", "values": {"filled_shells": {"Zr 4d": {"electrons_per_atom": 3.1, "centre_eV": -1.73, "lower_mark_eV": -5.2, "upper_mark_eV": -0.4}, "Ti 3d": {"electrons_per_atom": 3.0, "centre_eV": -1.45, "lower_mark_eV": -3.9, "upper_mark_eV": -0.3}, "Si 3p": {"electrons_per_atom": 3.2, "centre_eV": -2.68, "lower_mark_eV": -4.2, "upper_mark_eV": -1.2}}, "states_at_the_fermi_level_per_eV_per_atom": 0.47, "mean_states_per_eV_per_atom_in_ranges_from_the_fermi_level": {"−1.5 to 0 eV": 0.91, "−0.3 to 0 eV": 0.64, "0 to 0.3 eV": 0.46, "0 to 1.5 eV": 0.59}, "shares_at_the_fermi_level_percent": {"Zr 4d": 43, "Ti 3d": 43, "Si 3p": 8, "the rest": 6}, "states_at_the_fermi_level_per_eV_per_atom_of_its_element": {"Zr 4d": 0.61, "Ti 3d": 0.6, "Si 3p": 0.11}}, "structure": {"origin_choice": 2, "cell": {"a": 3.8, "c": 7.361}, "sites": [["Zr", "2c", 0.25, 0.25, 0.3588], ["Ti", "2a", 0.75, 0.25, 0], ["Si", "2c", 0.25, 0.25, 0.7422]], "relaxed_in": "r²SCAN", "starting_structure": "a calculated one from the Open Quantum Materials Database"}, "ground_state": {"method": "r²SCAN", "program": "our DFT code", "energy_above_hull_meV_per_atom": 9, "magnetic_order": "antiferromagnetic", "kind_of_order_is_decided_in_this_method": false}, "notes_on_the_results": {"notes": ["Within 1.5 eV of the Fermi level the density of states, per eV and atom and averaged over about 0.1 eV, is highest (1.62) at −1.00 eV. It stays above half of that from −1.23 to −0.38 eV. Within 1.5 eV of the Fermi level it is lowest (0.33) at −1.40 eV.", "The remaining notes are on the crystal's structure and ground state.", "The crystal lies 9 meV per atom above another structure of this formula, one from OQMD in space group P-62m.", "The magnetic order is undecided, since the lowest states are too close to rank with confidence.", "In its magnetic order, a distortion strains the crystal by up to 0.4% and shifts atoms by up to 0.01 Å, which is averaged out in the structure that is given."]}, "run_times": {"this_property": ["Our DFT code, r²SCAN single point with density of states (24 atoms, 140 k-points, 648-point k-mesh for the density of states, spin-polarised): 1.7 min on 16 vCPUs (AMD EPYC)."]}}